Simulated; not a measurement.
{"formula": "MgSO4", "space_group": "Cmcm", "property": "point defect", "of": {"defect": "O vacancy", "site": ["O", "8g", 0.2346, 0.4622, 0.25]}, "method": {"name": "DD-RSH-CAM supercell at one k-point, with the atoms held where r²SCAN left them after a search in PBEsol, and corrected for its size", "program": "VASP 6.6.1, with our DFT code for the band gap and the permittivities, and pydefect 0.10.1 for the correction", "known_error": "Seven anion vacancies' levels were 0.2 eV from measured ones on average."}, "notes": ["The remaining notes are on the crystal's structure and ground state.", "The gap in r²SCAN is typically 20 to 30% too narrow, by our tests."], "caution": "Some of these results are doubtful; see the notes after them.", "structure": {"cell": {"a": 5.184, "b": 7.899, "c": 6.464}, "sites": [["Mg", "4a", 0, 0, 0], ["S", "4c", 0, 0.351, 0.25], ["O", "8f", 0, 0.2493, 0.0621], ["O", "8g", 0.2346, 0.4622, 0.25]], "relaxed_in": "r²SCAN", "starting_structure": "a measured one from the Crystallography Open Database"}, "values": {"host_band_gap_eV": 10.7, "stable_charges": [2, 1, 0], "further_charges_may_be_stable": true, "transition_levels": [{"charges": "+2/+1", "above_valence_band_eV": 2.19, "below_conduction_band_eV": 8.51}, {"charges": "+1/0", "above_valence_band_eV": 3.74, "below_conduction_band_eV": 6.97}]}, "ground_state": {"method": "r²SCAN", "program": "our DFT code", "energy_above_hull_meV_per_atom": 0, "magnetic_order": "none"}, "notes_on_the_results": {"notes": ["Charges from +2 to 0 were calculated, in a supercell of 96 atoms whose images lie 10.4 Å apart. There, at one mean-value k-point, away from Γ, VASP relaxed six defect structures with PBEsol, and then, with r²SCAN, the best at each charge that the defect held. A relaxation stops, often at its first step in the second functional, once it is predicted to gain under 4 meV more in the first or 8 meV in the second, and that gain is counted. One that runs out of steps may have up to 50 meV left. The size correction (after Kumagai and Oba) uses a static permittivity of 5.0 to 8.6 by axis. Of two sites it is on the one that is lowest at a charge of +2, by 0.21 eV in PBEsol. Its other charges were started only there, and on another site its levels may differ.", "VASP then ran DD-RSH-CAM on three of the defect's structures and on the perfect cell, with the atoms held. Those are the states that were stable in r²SCAN or might become so, and the hybrid hasn't tested any other charge. The valence-band top is the perfect cell's highest level, moved by r²SCAN's step from its k-point to the true top, and the gap of 10.7 eV is DD-RSH-CAM's by our DFT code. DD-RSH-CAM's share of exact exchange falls from 100% at short range to 40% at long range, which is the inverse of the crystal's electronic permittivity, and is half way between at 0.3 Å.", "As the Fermi level rises through the gap, the defect's charge seems to go from +2 to +1, then 0. (+2/+1) lies 2.19 eV above the valence-band top and 8.51 eV below the conduction-band bottom. (+1/0) lies 3.74 eV above the valence-band top and 6.97 eV below the conduction-band bottom. No negative state was found to be stable in the gap.", "Counting from the valence-band top, the study from r²SCAN's energies, in HSE06's gap of 7.8 eV, has (+2/+1) at 0.62 eV; (+1/0) at 1.87 eV. That puts (+2/+1) 7.17 eV and (+1/0) 5.92 eV below HSE06's conduction-band bottom.", "At a charge of +2, its nearest S (at first 1.50 Å away) moves about 0.75 Å outwards. At a charge of +1, with one unpaired electron and 97% of the atoms' spin on one S and three O, its nearest S (at first 1.50 Å away) moves about 0.15 Å outwards. At a charge of 0, its nearest S (at first 1.50 Å away) moves about 0.15 Å inwards.", "At a charge of 0, DD-RSH-CAM leaves a force of 2.5 eV/Å, net of any in the perfect cell, on an atom, so that state might gain up to some tenths of an eV by relaxing.", "No run was made at a negative charge, since the search stops where PBEsol shows no level of the defect's own for more electrons, so such a state isn't ruled out.", "The study in r²SCAN has these doubts, which the hybrid hasn't tested. A separate search, for the crystal's neutral vacancies, which our DFT code relaxed from a learned potential's guesses, found this defect lower, with a formation energy at the valence-band top of 0.70 eV at a charge of 0, though perhaps on another site. So a stable charge or a level may be missing or wrong here.", "In the study in r²SCAN, the last hole at a charge of +2 is bound hardly more deeply, if at all, than one that traps itself in the perfect crystal, which gains 0.91 eV with its self-interaction avoided. So it may belong or pass to the host, and that charge may not be stable. In our tests on nine oxides of Zn, Cd or main-group metals, DD-RSH-CAM's gap was always wider than the measured one, by 0.7 eV on average. So this gap may be too wide, and levels may lie nearer one edge or both than is given."]}, "run_times": {"this_property": ["Our DFT code, r²SCAN DFPT permittivity and Born charges with their ground state (12 atoms, 72 k-points, further k-points of its own for the field's response): 6 s on 16 vCPUs (AMD EPYC).", "Our DFT code, RPA@r²SCAN dielectric matrix at one q-point with its ground state (12 atoms, 4 k-points, 1,188 empty bands, 150 eV screening cutoff): 15 s on 16 vCPUs (AMD EPYC).", "Our DFT code, DD-RSH-CAM single point (12 atoms, 48 k-points): 15 s on 16 vCPUs (AMD EPYC).", "Our DFT code, DD-RSH-CAM's screened stand-in single point with band energies (12 atoms, 48 k-points, bands at 1 k-point): 18 s on 16 vCPUs (AMD EPYC).", "Our DFT code, r²SCAN single point (12 atoms, 72 k-points): 6 s on 4 vCPUs (AMD EPYC).", "Our DFT code, HSE06 single point with band energies (12 atoms, 48 k-points, bands at 1 k-point): 16 s on 16 vCPUs (AMD EPYC).", "Our DFT code, r²SCAN single point with band energies (12 atoms, 180 k-points, bands at 4 k-points): 10 s on 4 vCPUs (AMD EPYC).", "Our DFT code, r²SCAN DFPT Γ-point phonons, permittivity and Born charges with their ground state (12 atoms, 72 k-points, further k-points of its own for the field's response): 17 s on 16 vCPUs (AMD EPYC).", "pydefect, finite-size charge corrections, 9 runs: 1 to 3 s each on 4 vCPUs, summing to 18 s.", "Its runs, timed or not, include those on the perfect crystal, and the semilocal search for the defect's structures."]}}